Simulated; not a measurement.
{"material": "amorphous SiO₂/largely crystalline HfO₂ with an oxide layer of 75% Ag and 25% Ti", "family": "dipole layers between amorphous silica and largely crystalline hafnia", "design": {"dopant": "Ag", "codopant": "Ti", "share": 25}, "added_cations_1e14_per_cm2": {"Ag": 5.44, "Ti": 1.81}, "method": "Learned potentials made this structure. NEP89 quenched the two films, and PET-MAD relaxed them, and then, with every mass set to 25 u, melted the middle of the stack at 5000 K, held it at 3200 K for 4.5 ps, cooled it to 1400 K in 9 ps and then to 100 K, and relaxed it. r²SCAN at 500 eV (PAW, Γ point, dipole correction) then relaxed it for up to 12 steps, towards 0.12 eV/Å. Atoms tagged 0 stayed where the potentials put them, and those tagged 2 moved as one body. The undoped stacks' and crystalline oxides' values were calculated beforehand in the DFT code, with the same PAW files. A threshold shift is the vacuum step of a blank, which is the same stack with a layer of HfO₂, less this stack's.", "check_against_measurements": "This method missed its check: for six elements, differences between mean shifts were 0.32 V off, where 0.25 was allowed and predicting no change gives 0.44. That supports a large change's direction, and not its size. The other quantities are unchecked. No measured shift was compared for Ag. Measured with Ti alone, in other stacks: about +0.25 V for 1 nm of its oxide (Maeng et al., Applied Physics Letters 96, 082905, 2010).", "limits": "There is no silicon channel, gate metal or fixed charge, and the layer was put at the interface by hand. The potentials have no explicit long-range electrostatics. PET-MAD's energies favour large dipoles more than r²SCAN's do, so it probably exaggerates differences between layers. The slab's free faces can set its gap. The melt's height is fixed by an assumed volume for each oxide, which the added thickness mostly repeats.", "note": "This is one small glass. Its step scatters from glass to glass by 0.6 to 1.2 V, depending on the layer, so only the mean of many is a prediction. A state's shares are as the DFT code divides it among the atoms, and another division would give other shares.", "zero_of_the_shifts": "The blank only adds HfO₂ to HfO₂, which should shift nothing, yet its vacuum step lies 0.26 ± 0.05 V from that of the stack with no layer, for an unknown cause. So the zero of these shifts is unsure by about that much, and those from the blank were mostly more negative than the measured ones.", "threshold_shift_of_all_cells_V": {"mean": -0.882, "standard_error": 0.079, "cells": 122, "mean_from_the_stack_with_no_layer": -0.603}, "r2SCAN": {"vacuum_step_hafnia_less_silica_eV": -2.254, "slab_gap_eV": 2.441, "highest_filled_state_shares": {"O": 0.43, "Si": 0.01, "Hf": 0.01, "Ag": 0.52, "Ti": 0.02}, "lowest_empty_state_shares": {"O": 0.35, "Si": 0.0, "Hf": 0.05, "Ag": 0.52, "Ti": 0.08}, "threshold_shift_V": 0.661, "largest_force_left_eV_per_angstrom": 0.105, "dopants": {"Ag": {"effective_coordination_number": 2.6, "oxygen_bond_angstrom": 2.247, "share_of_its_oxygens_on_Si": 0.36, "share_of_its_oxygens_on_Hf": 0.71}, "Ti": {"effective_coordination_number": 3.71, "oxygen_bond_angstrom": 1.816, "share_of_its_oxygens_on_Si": 0.29, "share_of_its_oxygens_on_Hf": 0.57}}, "Si_O_Si_bridges": 46, "oxygens_on_one_Si": 5, "O_O_bonds": 0}, "structure_from_the_learned_potentials": {"cell_angstrom": [10.5, 10.5, 28.0], "elements": "O O O Si O Si O Si O O O Si Si O Si O Si O O Si O O O Si Si O O O Si Si O Si O Si O Si O Si O Si O O Si O Si O O O O Si O O O O O O O O O O Si O Si O Si O O O O O Si O O O O O Hf O Hf Hf Hf Hf O O O O Hf O O Hf O O Hf O O Hf O O Hf O O O Hf O O O O Hf O Hf Hf O O O Hf O Hf O Hf O Hf O O Hf O O O O O O O O O O Hf Hf O Hf O Hf O O Hf O O Ag O O Ti Ti Ag O O O O Ag Ag Ag Ag", "tags": "000101100101110000010110110111000110101010011011010010101100001101010001111121112211212122222212221121112121221222111212111222212112112122122112111111111111111", "positions_angstrom": [[5.747, 2.725, 7.368], [1.735, 3.892, 5.399], [0.318, 4.396, 7.546], [6.423, 2.922, 8.834], [6.294, 5.914, 7.228], [5.108, 3.616, 11.279], [2.149, 4.13, 9.502], [0.259, 4.372, 5.918], [9.318, 0.576, 5.137], [8.054, 4.9, 11.568], [5.131, 6.697, 5.132], [9.607, 8.446, 10.965], [0.822, 4.947, 8.979], [0.882, 2.882, 11.503], [8.843, 1.992, 5.798], [10.344, 5.91, 5.515], [7.461, 5.685, 8.33], [9.013, 8.357, 5.777], [1.593, 8.544, 7.501], [6.731, 8.903, 10.656], [6.5, 4.325, 5.177], [5.651, 8.869, 9.46], [2.369, 1.488, 10.359], [5.953, 2.95, 5.779], [1.525, 8.07, 9.053], [6.565, 7.672, 11.732], [3.918, 0.04, 8.364], [10.173, 4.695, 10.076], [9.611, 5.288, 11.476], [4.236, 8.952, 8.715], [9.634, 3.344, 5.308], [9.035, 6.769, 5.979], [1.346, 0.962, 8.17], [2.305, 3.089, 10.709], [5.961, 2.41, 11.932], [6.416, 5.857, 5.598], [0.405, 8.773, 10.002], [2.049, 9.017, 6.019], [7.127, 1.737, 9.727], [10.226, 0.905, 8.2], [7.06, 6.317, 9.766], [4.352, 7.884, 7.471], [3.193, 3.701, 6.127], [1.252, 6.488, 8.961], [6.833, 6.032, 11.485], [0.735, 9.336, 5.161], [2.999, 8.422, 9.65], [5.458, 5.14, 11.604], [9.304, 1.963, 7.366], [7.058, 1.316, 11.344], [8.743, 6.346, 7.552], [9.842, 10.011, 7.474], [10.306, 4.864, 12.896], [4.4, 3.028, 5.214], [8.274, 8.87, 10.116], [3.531, 5.275, 6.608], [5.114, 3.4, 9.684], [3.516, 3.492, 11.747], [7.236, 1.981, 5.462], [2.794, 10.474, 6.126], [9.833, 9.723, 5.874], [7.792, 6.409, 5.024], [0.799, 1.311, 10.935], [10.208, 2.198, 14.209], [3.943, 6.858, 6.234], [10.103, 1.078, 9.838], [7.516, 4.09, 8.647], [9.728, 6.879, 11.308], [2.828, 7.73, 5.421], [3.059, 2.506, 7.249], [2.815, 0.906, 7.479], [6.447, 10.305, 11.441], [2.393, 0.648, 18.336], [8.218, 9.994, 14.941], [8.11, 0.137, 17.854], [9.455, 9.117, 12.42], [0.369, 5.746, 22.546], [0.05, 5.226, 18.074], [9.047, 3.94, 17.558], [0.505, 1.573, 18.838], [2.12, 8.411, 21.441], [7.368, 5.747, 22.546], [1.497, 4.341, 15.429], [0.32, 2.795, 17.261], [7.37, 6.999, 20.962], [5.378, 0.703, 18.295], [9.118, 8.41, 21.444], [2.053, 8.287, 19.375], [7.367, 4.275, 21.158], [5.616, 3.159, 21.448], [0.368, 9.525, 21.158], [9.117, 4.599, 22.973], [7.37, 0.494, 22.552], [7.366, 1.748, 20.97], [3.487, 8.572, 17.109], [0.369, 0.494, 22.552], [5.623, 9.847, 22.973], [2.118, 4.597, 22.976], [1.882, 4.248, 17.454], [2.038, 3.042, 19.276], [7.371, 9.528, 21.155], [6.973, 5.981, 13.451], [7.257, 7.197, 18.729], [3.867, 3.439, 17.414], [5.613, 1.791, 22.924], [0.406, 8.084, 17.038], [2.117, 7.039, 22.914], [0.498, 7.102, 18.738], [5.618, 7.042, 22.916], [3.867, 5.747, 22.544], [5.773, 4.375, 17.703], [3.865, 4.274, 21.156], [9.116, 9.846, 22.976], [9.12, 1.789, 22.924], [1.871, 9.802, 16.787], [9.149, 7.906, 19.277], [9.653, 0.226, 13.574], [2.116, 1.787, 22.927], [9.218, 9.405, 16.698], [5.616, 4.601, 22.97], [3.89, 1.872, 18.826], [5.633, 3.042, 19.372], [6.056, 3.163, 14.527], [2.116, 3.156, 21.451], [0.368, 6.998, 20.961], [3.869, 6.999, 20.96], [2.121, 9.845, 22.971], [5.653, 8.379, 19.328], [9.121, 7.04, 22.918], [9.117, 2.647, 19.238], [0.122, 10.417, 17.896], [0.368, 1.747, 20.969], [2.457, 5.998, 18.202], [6.064, 5.383, 16.028], [9.116, 3.159, 21.45], [3.84, 7.47, 18.718], [3.865, 1.748, 20.969], [5.621, 8.411, 21.442], [7.735, 5.252, 18.324], [3.871, 0.494, 22.551], [3.873, 9.527, 21.157], [7.694, 8.02, 16.976], [7.17, 1.499, 18.803], [0.368, 4.274, 21.159], [0.784, 0.371, 12.222], [2.226, 0.706, 13.756], [0.268, 10.02, 15.292], [7.252, 2.878, 17.307], [7.002, 4.695, 14.69], [10.408, 3.901, 14.44], [5.7, 9.457, 16.74], [8.855, 4.36, 15.476], [3.044, 0.447, 15.642], [5.318, 6.043, 18.592], [8.358, 1.31, 12.306], [2.892, 3.705, 13.888], [7.172, 1.353, 14.881], [4.529, 1.795, 15.102], [7.362, 8.06, 14.153]]}, "structure_after_r2SCAN": {"cell_angstrom": [10.5, 10.5, 28.0], "elements": "O O O Si O Si O Si O O O Si Si O Si O Si O O Si O O O Si Si O O O Si Si O Si O Si O Si O Si O Si O O Si O Si O O O O Si O O O O O O O O O O Si O Si O Si O O O O O Si O O O O O Hf O Hf Hf Hf Hf O O O O Hf O O Hf O O Hf O O Hf O O Hf O O O Hf O O O O Hf O Hf Hf O O O Hf O Hf O Hf O Hf O O Hf O O O O O O O O O O Hf Hf O Hf O Hf O O Hf O O Ag O O Ti Ti Ag O O O O Ag Ag Ag Ag", "tags": "000101100101110000010110110111000110101010011011010010101100001101010001111121112211212122222212221121112121221222111212111222212112112122122112111111111111111", "positions_angstrom": [[5.747, 2.725, 7.368], [1.735, 3.892, 5.399], [0.318, 4.396, 7.546], [6.375, 2.979, 8.818], [6.294, 5.914, 7.228], [5.043, 3.725, 11.249], [2.123, 4.202, 9.459], [0.259, 4.372, 5.918], [9.318, 0.576, 5.137], [7.986, 4.953, 11.546], [5.131, 6.697, 5.132], [9.571, 8.577, 10.936], [0.789, 5.006, 8.957], [0.833, 2.989, 11.428], [8.843, 1.992, 5.798], [10.344, 5.91, 5.515], [7.461, 5.685, 8.33], [9.013, 8.357, 5.777], [1.593, 8.544, 7.501], [6.715, 9.011, 10.558], [6.5, 4.325, 5.177], [5.688, 8.956, 9.338], [2.365, 1.567, 10.354], [5.953, 2.95, 5.779], [1.526, 8.111, 9.062], [6.473, 7.786, 11.594], [3.918, 0.04, 8.364], [10.109, 4.801, 10.031], [9.521, 5.403, 11.409], [4.233, 8.963, 8.688], [9.634, 3.344, 5.308], [9.035, 6.769, 5.979], [1.346, 0.962, 8.17], [2.274, 3.173, 10.668], [5.839, 2.449, 11.851], [6.416, 5.857, 5.598], [0.417, 8.833, 10.016], [2.049, 9.017, 6.019], [7.034, 1.747, 9.648], [10.226, 0.905, 8.2], [7.053, 6.36, 9.734], [4.352, 7.884, 7.471], [3.193, 3.701, 6.127], [1.224, 6.54, 8.967], [6.794, 6.139, 11.438], [0.735, 9.336, 5.161], [3.012, 8.434, 9.649], [5.418, 5.235, 11.59], [9.304, 1.963, 7.366], [6.956, 1.396, 11.25], [8.743, 6.346, 7.552], [9.842, 10.011, 7.474], [10.27, 5.054, 12.815], [4.4, 3.028, 5.214], [8.264, 9.016, 10.057], [3.531, 5.275, 6.608], [5.083, 3.523, 9.65], [3.451, 3.63, 11.712], [7.236, 1.981, 5.462], [2.794, 10.474, 6.126], [9.833, 9.723, 5.874], [7.792, 6.409, 5.024], [0.788, 1.402, 10.91], [10.0, 2.517, 14.102], [3.943, 6.858, 6.234], [10.097, 1.1, 9.831], [7.516, 4.09, 8.647], [9.562, 7.002, 11.258], [2.828, 7.73, 5.421], [3.059, 2.506, 7.249], [2.815, 0.906, 7.479], [6.393, 10.377, 11.394], [1.791, 1.305, 18.418], [7.927, 10.431, 14.708], [7.55, 0.836, 17.65], [9.412, 9.289, 12.374], [-0.21, 6.504, 22.326], [-0.501, 5.909, 17.853], [8.508, 4.622, 17.377], [-0.052, 2.28, 18.654], [1.541, 9.168, 21.221], [6.789, 6.505, 22.326], [1.186, 4.853, 15.269], [-0.214, 3.481, 17.05], [6.791, 7.757, 20.742], [4.826, 1.387, 18.177], [8.539, 9.168, 21.224], [1.479, 9.042, 19.128], [6.788, 5.033, 20.938], [5.037, 3.917, 21.228], [-0.211, 10.283, 20.938], [8.538, 5.357, 22.753], [6.791, 1.252, 22.332], [6.787, 2.506, 20.75], [2.987, 9.224, 16.89], [-0.21, 1.251, 22.332], [5.044, 10.605, 22.753], [1.54, 5.354, 22.755], [1.356, 4.946, 17.29], [1.477, 3.785, 19.069], [6.792, 10.286, 20.935], [6.944, 6.245, 13.285], [6.68, 7.906, 18.518], [3.334, 4.148, 17.22], [5.034, 2.549, 22.704], [-0.182, 8.714, 16.91], [1.538, 7.797, 22.693], [-0.053, 7.754, 18.578], [5.039, 7.8, 22.696], [3.288, 6.504, 22.324], [5.234, 5.069, 17.474], [3.286, 5.031, 20.936], [8.537, 10.603, 22.756], [8.541, 2.547, 22.704], [1.362, 10.467, 16.785], [8.576, 8.644, 19.056], [9.525, 0.498, 13.443], [1.537, 2.544, 22.706], [8.696, 10.021, 16.58], [5.037, 5.359, 22.75], [3.33, 2.568, 18.597], [5.061, 3.776, 19.16], [5.716, 3.518, 14.252], [1.537, 3.914, 21.231], [-0.211, 7.756, 20.74], [3.29, 7.757, 20.74], [1.542, 10.602, 22.751], [5.082, 9.095, 19.124], [8.542, 7.798, 22.698], [8.553, 3.367, 19.041], [-0.448, 11.124, 17.734], [-0.211, 2.504, 20.749], [1.884, 6.705, 18.062], [5.55, 5.822, 15.686], [8.537, 3.916, 21.23], [3.286, 8.173, 18.513], [3.286, 2.505, 20.748], [5.042, 9.168, 21.222], [7.174, 5.965, 18.082], [3.292, 1.252, 22.331], [3.294, 10.284, 20.937], [7.087, 8.731, 16.782], [6.613, 2.199, 18.59], [-0.211, 5.031, 20.938], [0.752, 0.533, 12.246], [2.073, 1.233, 13.81], [-0.035, 10.533, 15.226], [6.699, 3.566, 17.097], [6.661, 5.026, 14.54], [10.114, 4.209, 14.41], [5.146, 10.233, 16.434], [8.476, 4.775, 15.303], [2.542, 1.321, 15.885], [4.766, 6.797, 18.242], [8.273, 1.501, 12.16], [2.611, 4.257, 13.727], [6.74, 1.674, 14.484], [4.171, 2.412, 15.168], [7.221, 8.409, 13.882]]}, "run_times": ["melt and quench of 2 cells with the learned potential PET-MAD, 64 runs (159 atoms): 2,038 to 5,096 s each on 4 vCPUs (AMD EPYC, Intel Xeon).", "r²SCAN relaxation, 122 runs (159 atoms): 91 to 1,051 s each on 16 vCPUs (AMD EPYC, Intel Xeon).", "HSE06 single point, 4 runs (159 atoms): 439 to 852 s each on 16 vCPUs (AMD EPYC, Intel Xeon)."]}